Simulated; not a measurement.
{"series": "Ions by the loss of H from CHFₙBr, in the gas", "what_changes": "the number of F ligands, n", "about": "These values are gathered from the members' own records, and the series may have further members that aren't given here. A pair of members is compared in the methods that have both. The methods disagree on it if two put it in opposite orders, each by more than any stated margin, and it's otherwise too close to tell if one is within that margin. Signs are counted likewise. A percentage is null where the mean size is within the margin. Agreement between methods doesn't show that they're right.", "quantities": [{"quantity": "the threshold at 0 K of dissociative attachment, with the electron on what is lost, in eV", "methods_and_checks": ["A threshold is the least energy that an electron has to bring for the parts at rest, with no barrier or resonance calculated, and a negative one means that the step gives out energy. Single points in PySCF, in a triple-zeta basis with diffuse functions (quadruple zeta for CCSD(T)), on ωB97X-D3(BJ) structures, with a shared spin–orbit shift and, unless the value is vertical, zero-point energy. A member may never have been made. Each ion has the lowest form that any start reached. Other isomers weren't searched for, and may lie lower. Thresholds of attachment aren't checked against measurements."], "members": [{"member": "e⁻ + CHBr → CBr + H⁻", "note": "The methods disagree on the spin of CHBr: the triplet is lower in PBE0-D3(BJ), by up to 0.05 eV. The relaxed CHBr is taken as the singlet in every method. In the reference determinant of CCSD(T), CHBr is a mixture of spins (⟨S²⟩ is 0.43, against 0.00 for a pure singlet), which makes CCSD(T) less sure.", "ωB97M-V": 2.69, "PBE0-D3(BJ)": 2.71, "r²SCAN-D4": 2.74, "B2GP-PLYP-D3(BJ)": 2.81, "CCSD(T)": 2.65}, {"member": "e⁻ + CHFBr → CFBr + H⁻", "ωB97M-V": 2.43, "PBE0-D3(BJ)": 2.8, "r²SCAN-D4": 2.71, "B2GP-PLYP-D3(BJ)": 2.79, "CCSD(T)": 2.48}, {"member": "e⁻ + CHF2Br → CF2Br + H⁻", "ωB97M-V": 3.51, "PBE0-D3(BJ)": 3.5, "r²SCAN-D4": 3.34, "B2GP-PLYP-D3(BJ)": 3.66, "CCSD(T)": 3.56}], "agreement": {"margin": 0.05, "all methods": {"on_each_member's_sign": {"agree": 3, "disagree": 0}, "on_each_pair's_order": {"agree": 2, "disagree": 1}}, "PBE0-D3(BJ) against ωB97M-V": {"on_each_member's_sign": {"agree": 3, "disagree": 0}, "on_each_pair's_order": {"agree": 2, "disagree": 1}, "mean_difference": 0.127, "mean_absolute_difference_as_percent_of_the_mean_size": 4.6, "mean_absolute_difference_in_changes_between_members_as_percent_of_their_mean_size": 35.2}, "r²SCAN-D4 against ωB97M-V": {"on_each_member's_sign": {"agree": 3, "disagree": 0}, "on_each_pair's_order": {"agree": 2, "disagree": 0, "too_close_to_tell": 1}, "mean_difference": 0.0533, "mean_absolute_difference_as_percent_of_the_mean_size": 5.8, "mean_absolute_difference_in_changes_between_members_as_percent_of_their_mean_size": 41.7}, "B2GP-PLYP-D3(BJ) against ωB97M-V": {"on_each_member's_sign": {"agree": 3, "disagree": 0}, "on_each_pair's_order": {"agree": 2, "disagree": 0, "too_close_to_tell": 1}, "mean_difference": 0.21, "mean_absolute_difference_as_percent_of_the_mean_size": 7.3, "mean_absolute_difference_in_changes_between_members_as_percent_of_their_mean_size": 22.2}, "CCSD(T) against ωB97M-V": {"on_each_member's_sign": {"agree": 3, "disagree": 0}, "on_each_pair's_order": {"agree": 3, "disagree": 0}, "mean_difference": 0.02, "mean_absolute_difference_as_percent_of_the_mean_size": 1.6, "mean_absolute_difference_in_changes_between_members_as_percent_of_their_mean_size": 8.3}}}, {"quantity": "the threshold at 0 K of dissociative ionisation, in eV", "methods_and_checks": ["A threshold is the least energy that an electron has to bring for the parts at rest, with no barrier or resonance calculated, and a negative one means that the step gives out energy. Single points in PySCF, in a triple-zeta basis with diffuse functions (quadruple zeta for CCSD(T)), on ωB97X-D3(BJ) structures, with a shared spin–orbit shift and, unless the value is vertical, zero-point energy. A member may never have been made. Each ion has the lowest form that any start reached. Other isomers weren't searched for, and may lie lower. The check that follows covers only the members that are marked as within it. On 16 measured thresholds of dissociative ionisation (of halomethanes, three hydrides and three carbonyls), ωB97M-V is off by a mean of 0.25 eV (2.1%), which passes the limit of 3% that was set beforehand, as do its trends."], "members": [{"member": "e⁻ + CHBr → CBr⁺ + H + 2 e⁻", "note": "It's within the check. The methods disagree on the spin of CHBr: the triplet is lower in PBE0-D3(BJ), by up to 0.05 eV. The relaxed CHBr is taken as the singlet in every method. In the reference determinant of CCSD(T), CHBr is a mixture of spins (⟨S²⟩ is 0.43, against 0.00 for a pure singlet), which makes CCSD(T) less sure.", "ωB97M-V": 12.14, "PBE0-D3(BJ)": 12.21, "r²SCAN-D4": 12.35, "B2GP-PLYP-D3(BJ)": 12.04, "CCSD(T)": 12.0}, {"member": "e⁻ + CHFBr → CFBr⁺ + H + 2 e⁻", "ωB97M-V": 13.04, "PBE0-D3(BJ)": 13.03, "r²SCAN-D4": 12.98, "B2GP-PLYP-D3(BJ)": 13.0, "CCSD(T)": 13.07}, {"member": "e⁻ + CHF2Br → CF2Br⁺ + H + 2 e⁻", "note": "It's within the check.", "ωB97M-V": 12.53, "PBE0-D3(BJ)": 12.49, "r²SCAN-D4": 12.45, "B2GP-PLYP-D3(BJ)": 12.54, "CCSD(T)": 12.65}], "agreement": {"margin": 0.05, "all methods": {"on_each_member's_sign": {"agree": 3, "disagree": 0}, "on_each_pair's_order": {"agree": 3, "disagree": 0}}, "PBE0-D3(BJ) against ωB97M-V": {"on_each_member's_sign": {"agree": 3, "disagree": 0}, "on_each_pair's_order": {"agree": 3, "disagree": 0}, "mean_difference": 0.00667, "mean_absolute_difference_as_percent_of_the_mean_size": 0.3, "mean_absolute_difference_in_changes_between_members_as_percent_of_their_mean_size": 12.2}, "r²SCAN-D4 against ωB97M-V": {"on_each_member's_sign": {"agree": 3, "disagree": 0}, "on_each_pair's_order": {"agree": 3, "disagree": 0}, "mean_difference": 0.0233, "mean_absolute_difference_as_percent_of_the_mean_size": 0.9, "mean_absolute_difference_in_changes_between_members_as_percent_of_their_mean_size": 32.2}, "B2GP-PLYP-D3(BJ) against ωB97M-V": {"on_each_member's_sign": {"agree": 3, "disagree": 0}, "on_each_pair's_order": {"agree": 3, "disagree": 0}, "mean_difference": -0.0433, "mean_absolute_difference_as_percent_of_the_mean_size": 0.4, "mean_absolute_difference_in_changes_between_members_as_percent_of_their_mean_size": 12.2}, "CCSD(T) against ωB97M-V": {"on_each_member's_sign": {"agree": 3, "disagree": 0}, "on_each_pair's_order": {"agree": 3, "disagree": 0}, "mean_difference": 0.00333, "mean_absolute_difference_as_percent_of_the_mean_size": 0.8, "mean_absolute_difference_in_changes_between_members_as_percent_of_their_mean_size": 28.9}}}, {"quantity": "the threshold at 0 K of dissociative attachment, with the electron on what remains, in eV", "methods_and_checks": ["A threshold is the least energy that an electron has to bring for the parts at rest, with no barrier or resonance calculated, and a negative one means that the step gives out energy. Single points in PySCF, in a triple-zeta basis with diffuse functions (quadruple zeta for CCSD(T)), on ωB97X-D3(BJ) structures, with a shared spin–orbit shift and, unless the value is vertical, zero-point energy. A member may never have been made. Each ion has the lowest form that any start reached. Other isomers weren't searched for, and may lie lower. Thresholds of attachment aren't checked against measurements."], "members": [{"member": "e⁻ + CHBr → CBr⁻ + H", "note": "The methods disagree on the spin of CHBr: the triplet is lower in PBE0-D3(BJ), by up to 0.05 eV. The relaxed CHBr is taken as the singlet in every method. In the reference determinant of CCSD(T), CHBr is a mixture of spins (⟨S²⟩ is 0.43, against 0.00 for a pure singlet), which makes CCSD(T) less sure.", "ωB97M-V": 1.99, "PBE0-D3(BJ)": 1.74, "r²SCAN-D4": 1.79, "B2GP-PLYP-D3(BJ)": 1.86, "CCSD(T)": 1.92}, {"member": "e⁻ + CHFBr → CFBr⁻ + H", "ωB97M-V": 1.94, "PBE0-D3(BJ)": 1.98, "r²SCAN-D4": 1.9, "B2GP-PLYP-D3(BJ)": 1.94, "CCSD(T)": 1.93}, {"member": "e⁻ + CHF2Br → CF2Br⁻ + H", "ωB97M-V": 1.94, "PBE0-D3(BJ)": 2.03, "r²SCAN-D4": 1.9, "B2GP-PLYP-D3(BJ)": 1.99, "CCSD(T)": 1.99}], "agreement": {"margin": 0.05, "all methods": {"on_each_member's_sign": {"agree": 3, "disagree": 0}, "on_each_pair's_order": {"agree": 0, "disagree": 0, "too_close_to_tell": 3}}, "PBE0-D3(BJ) against ωB97M-V": {"on_each_member's_sign": {"agree": 3, "disagree": 0}, "on_each_pair's_order": {"agree": 0, "disagree": 0, "too_close_to_tell": 3}, "mean_difference": -0.04, "mean_absolute_difference_as_percent_of_the_mean_size": 6.5, "mean_absolute_difference_in_changes_between_members_as_percent_of_their_mean_size": null}, "r²SCAN-D4 against ωB97M-V": {"on_each_member's_sign": {"agree": 3, "disagree": 0}, "on_each_pair's_order": {"agree": 0, "disagree": 0, "too_close_to_tell": 3}, "mean_difference": -0.0933, "mean_absolute_difference_as_percent_of_the_mean_size": 4.8, "mean_absolute_difference_in_changes_between_members_as_percent_of_their_mean_size": null}, "B2GP-PLYP-D3(BJ) against ωB97M-V": {"on_each_member's_sign": {"agree": 3, "disagree": 0}, "on_each_pair's_order": {"agree": 0, "disagree": 0, "too_close_to_tell": 3}, "mean_difference": -0.0267, "mean_absolute_difference_as_percent_of_the_mean_size": 3.1, "mean_absolute_difference_in_changes_between_members_as_percent_of_their_mean_size": null}, "CCSD(T) against ωB97M-V": {"on_each_member's_sign": {"agree": 3, "disagree": 0}, "on_each_pair's_order": {"agree": 0, "disagree": 0, "too_close_to_tell": 3}, "mean_difference": -0.01, "mean_absolute_difference_as_percent_of_the_mean_size": 2.2, "mean_absolute_difference_in_changes_between_members_as_percent_of_their_mean_size": null}}}]}